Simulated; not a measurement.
{"property": "core-level binding energies and their shifts (XPS)", "surface": "bare TiN(100)", "species": "CF3COOH (trifluoroacetic acid), after a reaction on the surface. It is split into C2F3O2 (bonded to the surface's Ti) and H (bonded to the surface's N). Within the adsorbate 1 O–H bond opened.", "structure_from": "r²SCAN+rVV10 in our DFT code relaxed it, after a search with a learned potential. That search was for the whole adsorbate and met this product on the way, so other products may lie lower, and the barrier to it wasn't calculated. In that functional it lies at -2.10 eV from the clean slab and the free adsorbate.", "series": ["Core levels of the products of the adsorption of the carboxylic acids, RCOOH, on bare TiN(100), changing the group R", "Core levels of the products of the adsorption of CF3COOH on the bare (100) faces of cubic nitrides and carbides, changing the compound", "Core levels of the products of the adsorption of CF3COOH on the metals, nitrides and oxides that meet in selective deposition, changing the surface"], "slab": "The slab was cut from the bulk crystal, with 4 atomic layers. The lowest 2 are held at the bulk's places. Here its cell has 52 Ti, 52 N, 2 O, 2 C, 3 F and H in all, on 1.16 nm², which makes 0.86 of the added species per nm².", "definition": "A binding energy is the energy that takes one electron out of that atom's core shell, with the other electrons relaxed and the nuclei held, as in the main line of an X-ray photoelectron spectrum (XPS). It counts from the Fermi level. For a shift from a gas, the clean face's work function is added. A shift is this line less the other, so that a positive one is a higher binding energy. Its initial-state part is the change in the depth of the shell's Kohn–Sham level without a hole, and its final-state part is the rest, which is negative where the hole is better screened. Satellites, multiplets and vibrations are left out.", "method": "Plane-wave PAW DFT in VASP 6.6.1, in r²SCAN, RPBE and PBEsol, all on that one structure, with a cutoff of 450 eV, real-space projectors, Gaussian smearing of 0.15 eV, a Γ-centred 3×3 mesh, and the Coulomb kernel cut off across the vacuum. The PAW files are Ti_sv, N_GW, O, C, F and H. Each energy is the difference of two self-consistent total energies, with and without the hole (ΔSCF). The hole is spherical and has no spin, and the rest of the core is frozen. The runs have no spin. The electron goes to the Fermi level. Our own classical correction, for a charge and its mirror image with the calculated dipole, takes out the repulsion of the hole's periodic images. Charges are Bader's, from critic2, and count the hole's own. They're only a rough guide to a shift, since a hole makes its atom's basin swell, and the border between two atoms of one element moves easily. So a species' gain of Bader electrons overstates what the hole draws from the slab, most of all where its atom is bonded to the surface. A bond here is a distance within about 0.4 Å of the sum of two covalent radii.", "scale": "The calculation gives only differences, so each functional is made to match one measured line of each element, which no shift depends on: O 1s at 539.9 eV in H2O gas (as given by Ozaki et al., 2016); F 1s at 694.31 eV in HF gas (as given by Beach, 1985); C 1s at 290.84 eV in CH4 gas (as given by Wang and Chong, 2025); Ti 2p3/2 at 453.8 eV from the Fermi level in titanium (as given by the X-Ray Data Booklet); N 1s at 405.52 eV in NH3 gas (as given by Jana and Herbert, 2023).", "known_errors": "Our lab check was on faces of metals, clean and with atoms or small molecules. r²SCAN missed 19 measured shifts of the substrate's own top atoms by 0.07 eV on average, or 20% of their mean size (RPBE by 0.06 eV and PBEsol by 0.06 eV), and by 0.1 at most, and had the right sign in 15 of the 15 of 0.2 eV or more. It missed 34 binding energies by 0.20 eV on average, or 0.05% (RPBE by 0.26 eV and PBEsol by 0.27 eV), and by 0.7 at most. In a change of those from one species or surface to another it missed by 0.29 eV, or 23% of the changes' mean size. That met our own marks. It had no case like this one, with such a species on this sort of substrate, so these values' errors may be larger. The scale of Ti is set in a metallic crystal, and carries over to other materials less well. On such scales r²SCAN's binding energies of gases were off from measurements by -0.1 to +0.1 eV for Sn, -1.2 to -0.3 eV for Ti, -1.1 to -0.3 eV for Cr, +0.3 to +0.4 eV for Fe and +0.2 to +0.9 eV for Co (at most 0.3%), and no other element was tested. A distance between such a line and another element's has that error too, and shifts between like compounds should be surer. On the molecules by which we chose the PAW files, r²SCAN's shifts differed on average from those of all-electron PySCF, whose whole core relaxes, by 0.03 eV for O (2%; 8 molecules; 0.05 eV in the final-state part alone), 0.03 eV for F (3%; 8 molecules; 0.01 eV in the final-state part alone), 0.05 eV for C (1%; 10 molecules; 0.03 eV in the final-state part alone), 0.09 eV for Ti (3%; 3 molecules; 0.10 eV in the final-state part alone) and 0.04 eV for N (1%; 8 molecules; 0.02 eV in the final-state part alone). In tests on Al, Cu or Ru, a line moved by 0.02 eV on average and 0.07 at most with the holes twice as far apart, at the same coverage (6 holes, in PBEsol); by 0.01 eV on average and 0.02 at most with a finer k-mesh (6 holes, in PBEsol); by 0.04 eV on average and 0.14 at most with a cutoff of 600 eV and exact projectors (6 holes, in r²SCAN). At the top of a tall species the holes' distance moved one by 0.11 eV. No thicker slab of a metal was tested. No shift of a surface species from a free molecule was checked against measurements, and such a one also has the error of the face's vacuum level. The lines are for this coverage, and include the field of the species in the other cells. In three PBEsol tests outside metals, a quarter of the coverage moved a line by 0.14 to 0.37 eV, or 14 to 27% of the species' change to the vacuum level. A line also depends on its structure: bonds 0.02 Å shorter moved one molecule's Hf 4f by 0.22 eV.", "substrate": {"about": "Its own lines are of a hole in a supercell of 128 atoms of the bulk crystal, at the slab's calculated lattice. The scales' crystals have lattices of their own, so even a pure metal's line can differ a little from the one that sets its scale.", "binding_energy_eV": {"Ti 2p3/2": {"r²SCAN": 454.73, "RPBE": 454.75, "PBEsol": 454.76}, "N 1s": {"r²SCAN": 397.22, "RPBE": 397.22, "PBEsol": 397.43}}, "clean_face's_work_function_eV": {"r²SCAN": 2.71, "RPBE": 2.63, "PBEsol": 2.91}, "work_function_with_the_species_in_r²SCAN_eV": 3.53}, "lines": [{"line": "O 1s", "atom": "O1", "which_is": "O in C2F3O2, bonded to C, and to Ti of the surface", "atoms_like_it_with_itself": 2, "bond_lengths_ang": {"C": [1.25], "surface Ti": [2.16]}, "height_over_the_clean_face's_outermost_heavy_atom_ang": 2.1, "binding_energy_eV": {"r²SCAN": 532.31, "RPBE": 532.13, "PBEsol": 532.26}, "shifts": [{"from": "free CF3COOH's O bonded to C", "eV": {"r²SCAN": -4.44, "RPBE": -4.52, "PBEsol": -4.32}, "initial-state_part_in_r²SCAN_eV": -0.98, "final-state_part_in_r²SCAN_eV": -3.46}], "in_r²SCAN": {"bader_charge_without_and_with_the_hole_e": [-1.24, -0.77], "species'_gain_of_bader_electrons_with_the_hole": 0.73, "correction_for_the_hole's_images_already_included_eV": 0.0}}, {"line": "F 1s", "atom": "F2", "which_is": "F in C2F3O2, bonded to C", "atoms_like_it_with_itself": 3, "bond_lengths_ang": {"C": [1.33]}, "height_over_the_clean_face's_outermost_heavy_atom_ang": 4.7, "doubt": "With a hole in every cell the work function is under 2 eV, so the species probably draws too many electrons. In one such test, putting the holes twice as far apart cut those by 30%, and the line by 0.11 eV. The hole draws much of an electron from the slab, although it lies over 4 Å above the surface. That state may be weak in a spectrum, whose main line would then lie higher.", "binding_energy_eV": {"r²SCAN": 689.16, "RPBE": 688.96, "PBEsol": 688.94}, "shifts": [{"from": "free CF3COOH's F bonded to C", "eV": {"r²SCAN": -2.71, "RPBE": -2.78, "PBEsol": -2.7}, "initial-state_part_in_r²SCAN_eV": -1.04, "final-state_part_in_r²SCAN_eV": -1.67}], "in_r²SCAN": {"bader_charge_without_and_with_the_hole_e": [-0.67, 0.02], "species'_gain_of_bader_electrons_with_the_hole": 0.67, "correction_for_the_hole's_images_already_included_eV": -0.21}}, {"line": "C 1s", "atom": "C3", "which_is": "C in C2F3O2, bonded to 2 O and C", "atoms_like_it_with_itself": 1, "bond_lengths_ang": {"O": [1.25, 1.25], "C": [1.55]}, "height_over_the_clean_face's_outermost_heavy_atom_ang": 2.6, "binding_energy_eV": {"r²SCAN": 287.67, "RPBE": 287.45, "PBEsol": 287.58}, "shifts": [{"from": "free CF3COOH's C bonded to 2 O and C", "eV": {"r²SCAN": -6.02, "RPBE": -5.94, "PBEsol": -5.75}, "initial-state_part_in_r²SCAN_eV": -1.24, "final-state_part_in_r²SCAN_eV": -4.78}], "in_r²SCAN": {"bader_charge_without_and_with_the_hole_e": [1.76, 0.44], "species'_gain_of_bader_electrons_with_the_hole": 1.06, "correction_for_the_hole's_images_already_included_eV": 0.0}}, {"line": "C 1s", "atom": "C4", "which_is": "C in C2F3O2, bonded to 3 F and C", "atoms_like_it_with_itself": 1, "bond_lengths_ang": {"F": [1.33, 1.33, 1.35], "C": [1.55]}, "height_over_the_clean_face's_outermost_heavy_atom_ang": 4.0, "doubt": "The hole draws much of an electron from the slab, although it lies over 4 Å above the surface. That state may be weak in a spectrum, whose main line would then lie higher.", "binding_energy_eV": {"r²SCAN": 292.58, "RPBE": 292.19, "PBEsol": 292.23}, "shifts": [{"from": "free CF3COOH's C bonded to 3 F and C", "eV": {"r²SCAN": -3.84, "RPBE": -3.9, "PBEsol": -3.78}, "initial-state_part_in_r²SCAN_eV": -1.19, "final-state_part_in_r²SCAN_eV": -2.65}], "in_r²SCAN": {"bader_charge_without_and_with_the_hole_e": [1.86, 0.81], "species'_gain_of_bader_electrons_with_the_hole": 0.83, "correction_for_the_hole's_images_already_included_eV": -0.06}}, {"line": "Ti 2p3/2", "atom": "Ti5", "which_is": "surface Ti bonded to 5 N, and to O of the species", "atoms_like_it_with_itself": 2, "bond_lengths_ang": {"N": [2.02, 2.08, 2.13, 2.14, 2.26], "species O": [2.16]}, "height_over_the_clean_face's_outermost_heavy_atom_ang": -0.1, "binding_energy_eV": {"r²SCAN": 454.95, "RPBE": 454.93, "PBEsol": 454.93}, "shifts": [{"from": "the substrate's own line", "eV": {"r²SCAN": 0.22, "RPBE": 0.18, "PBEsol": 0.18}, "initial-state_part_in_r²SCAN_eV": 0.35, "final-state_part_in_r²SCAN_eV": -0.13}], "in_r²SCAN": {"bader_charge_without_and_with_the_hole_e": [1.9, 1.52], "correction_for_the_hole's_images_already_included_eV": 0.0}}, {"line": "N 1s", "atom": "N6", "which_is": "surface N bonded to H and 5 Ti", "atoms_like_it_with_itself": 1, "bond_lengths_ang": {"H": [1.02], "Ti": [2.2, 2.2, 2.22, 2.25, 2.26]}, "height_over_the_clean_face's_outermost_heavy_atom_ang": 0.0, "binding_energy_eV": {"r²SCAN": 397.72, "RPBE": 397.65, "PBEsol": 397.82}, "shifts": [{"from": "the substrate's own line", "eV": {"r²SCAN": 0.5, "RPBE": 0.43, "PBEsol": 0.39}, "initial-state_part_in_r²SCAN_eV": 0.01, "final-state_part_in_r²SCAN_eV": 0.49}], "in_r²SCAN": {"bader_charge_without_and_with_the_hole_e": [-1.7, -1.47], "correction_for_the_hole's_images_already_included_eV": 0.0}}], "agreement_of_the_functionals": {"shifts_whose_sign_they_agree_on": 6, "shifts_whose_sign_they_disagree_on": 0, "their_mean_span": "0.14 eV, or 5% of the shifts' mean size"}, "clean_face's_top_atoms'_binding_energies_in_r²SCAN_eV": ["N bonded to 5 Ti, 0.0 Å deep: 396.83", "Ti bonded to 5 N, 0.2 Å deep: 454.80", "N bonded to 6 Ti, 2.2 Å deep: 397.44", "Ti bonded to 6 N, 2.2 Å deep: 454.55"], "structure": {"about": "In Å, with z along the outward normal. The atoms with lines are numbered, and the rest of the species and the slab's nearest atoms follow.", "cell_ang": [[10.77, 0.0, 0.0], [0.0, 10.77, 0.0], [0.0, 0.0, 22.0]], "atoms": ["O1 0.00 0.00 0.00", "F2 1.68 -1.52 2.63", "C3 0.86 -0.75 0.52", "C4 0.57 -1.16 1.98", "Ti5 -0.33 0.28 -2.12", "N6 1.88 0.76 -2.02", "O 1.88 -1.26 0.00", "F -0.02 -0.18 2.67", "F -0.27 -2.22 1.97", "H 1.87 0.75 -1.00", "N -2.31 -0.12 -2.07", "N -0.22 0.31 -4.19", "N -0.64 2.39 -2.08", "N 0.17 -1.80 -2.16", "Ti 2.26 -1.46 -2.12", "Ti 1.42 2.90 -2.24", "Ti 4.03 1.15 -2.24", "Ti 1.84 0.71 -4.24", "Ti -2.27 -0.11 -4.23", "Ti -2.73 1.97 -2.22", "Ti -1.89 -2.20 -2.24", "N 3.51 3.21 -2.08", "Ti -0.63 2.36 -4.22", "Ti 0.20 -1.74 -4.23", "N 4.34 -0.93 -2.08", "N 1.44 2.79 -4.22", "N 3.92 1.13 -4.22", "N 2.26 -1.35 -4.19", "N 2.68 -3.43 -2.07", "N -2.71 1.96 -4.22", "N -1.88 -2.18 -4.22"]}, "run_times": ["the ground state of a slab in VASP, in PBEsol and then RPBE and then r²SCAN (112 atoms): 1,978 s on 16 vCPUs (Intel Xeon).", "a core hole of a slab in VASP, in PBEsol and then RPBE and then r²SCAN, 6 runs (112 atoms): 2,961 to 4,986 s each on 16 vCPUs (AMD EPYC)."]}